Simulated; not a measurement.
{"formula": "Hf3ZrNi2", "space_group": "Cmcm", "property": "plasma frequency and Fermi velocity", "method": {"name": "r²SCAN", "program": "The DFT code and BoltzTraP2 26.3.1", "known_error": "In our tests on 28 metals, its plasma frequencies missed the measured ones by 13% in the median and were mostly too high, most of all in the magnets Fe and FeSn, at 1.7 and 2.6 times the measured."}, "notes": ["BoltzTraP2 interpolated the bands from 7799 irreducible k-points. The sums over the Fermi surface are at 300 K, without spin–orbit coupling. The plasma frequency is Drude's, unscreened. All electrons are taken to have one mean free path λ, which isn't calculated. Correlations that make electrons heavier are left out."], "values": {"plasma_frequency_eV": 2.11, "rms_fermi_velocity_1e5_m_per_s": 2.09, "resistivity_times_mean_free_path_1e-16_ohm_m2": 25.3, "lowest_plasma_frequency_eV": 1.85, "highest_plasma_frequency_eV": 2.28, "resistivity_times_mean_free_path_along_best_axis_1e-16_ohm_m2": 23.3, "resistivity_times_mean_free_path_along_worst_axis_1e-16_ohm_m2": 30.4}, "structure": {"cell": {"a": 9.265, "b": 8.878, "c": 5.21}, "sites": [["Hf", "4c", 0, 0.0856, 0.25], ["Hf", "8g", 0.1623, 0.7499, 0.25], ["Zr", "4c", 0, 0.4184, 0.25], ["Ni", "8e", 0.2453, 0, 0]], "relaxed_in": "r²SCAN", "starting_structure": "a calculated one from the Alexandria database"}, "ground_state": {"method": "r²SCAN", "program": "dft", "energy_above_hull_meV_per_atom": 24, "magnetic_order": "none"}, "notes_on_the_results": {"notes": ["The plasma frequency is 2.28 eV along c, 2.17 along a and 1.85 along b, with a root mean square of 2.11. On their own k-mesh, these sums have 0.70 states per eV and atom at the Fermi level.", "The resistivity times λ is 23.3 × 10⁻¹⁶ Ω m² along a, 23.3 along c and 30.4 along b, with a harmonic mean of 25.3."]}, "run_times": {"this_property": ["r²SCAN single point with band energies, 21 runs (12 atoms, 200 k-points): from 15 s (bands at 425 k-points) to 2.3 min (bands at 975 k-points) on 16 vCPUs, summing to 16 min.", "BoltzTraP2, band interpolation and Boltzmann transport, 5 runs (12 atoms): from 5 s (13 bands, 64 irreducible k-points) to 65 s (14 bands, 2,904 irreducible k-points) on 4 vCPUs (AMD EPYC), summing to 89 s.", "BoltzTraP2, band interpolation and Boltzmann transport (12 atoms, 14 bands, 7,799 irreducible k-points): 4.2 min on 32 vCPUs (AMD EPYC).", "Together these used 6.7 vCPU-hours."]}}